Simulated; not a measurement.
{"material": "amorphous Al₀.₉Ta₀.₁O₁.₆ on monolayer MoS₂", "family": "amorphous insulators on monolayer channels", "design": {"channel": "MoS2", "host": "Al", "guest": "Ta", "share": 0.1, "nitrogen": 0}, "what": "one cell of amorphous Al₀.₉Ta₀.₁O₁.₆", "formula": "Al41Ta5O74", "method": "Quenched from the melt with the learned potential PET-MAD, which also gave the vibrations, and relaxed with its cell in r²SCAN (our DFT code). The gap with vibrations is from one snapshot, so its difference from the gap at rest is noisy. A gap is at Γ. It passes over one filled level for every 20 anions, and up to as many empty ones that are spread over fewer than ten atoms. The number of empty levels that are passed over is 2 in r²SCAN, 0 in HSE06, and in dielectric-dependent PBE0 0 at rest and 2 in the snapshot. So those four gaps may not all end on the same level. With no empty level passed over in each, and the same filled ones, the gaps would be 4.40, 5.54, 7.31 and 6.75 eV. Our DFT code is version 0.2.0, and VASP is version 6.6.1, in our patched build r10. PET-MAD gives forces in two ways, as the gradient of its energy and by a quicker direct prediction, which needn't agree with it. This cell was quenched with the gradient, and the glasses in the method's own check against measurements with the direct forces. The optical permittivity is from r²SCAN in VASP.", "check_against_measurements": {"summary": "This method failed its check, against 20 barriers for holes by photoemission on MoS₂ and WS₂ of one or more layers. A change of insulator was 1.31 eV off (root mean square), where 0.5 was allowed and predicting no change gives 1.28. The values were 1.0 eV off, and the worst, one each of TiO₂ and ZnO, 2.5 eV. Three changes of channel on silica were 0.95 eV off, against 0.57. Six conduction edges by internal photoemission were from 0.4 eV too low to 1.4 eV too high. These figures are from before hydrogen was tethered to the anions in the melt. The channel's gap, which the barrier for electrons subtracts, is unchecked, as are the density, the permittivity and the bonds.", "properties": {}}, "caveats": ["By our own rule, a cell is partly crystallised if its cations' strongest Bragg peak is over half a perfect crystal's. Glassy ones have 0.15 to 0.4 of it, and some lie between.", "The hybrid's gaps of these glasses can miss those of real films by about 2 eV either way. Silica's is 9.9 eV against a measured 8.9 (Afanas'ev and Stesmans, 2000)."], "quench_ps": 14.4, "partly_crystallised": false, "density_g_cm3": 3.688, "optical_permittivity_zz": 2.837, "gap_ev": {"r2scan": 4.614, "hse06": 5.536, "dielectric_dependent_pbe0": 7.309, "dielectric_dependent_pbe0_with_vibrations": 7.23}, "cations": {"Al": {"anions_around": 4.39, "median_bond_angstrom": 1.797}, "Ta": {"anions_around": 5.8, "median_bond_angstrom": 1.92}}, "largest_force_left_ev_angstrom": 0.052, "structure_from_learned_potential": {"lattice_angstrom": [[11.256, 0.0, 0.0], [0.0, 11.256, 0.0], [0.0, 0.0, 11.256]], "sites_fractional": [["O", 0.1133, 0.951, 0.6226], ["Al", 0.5066, 0.7206, 0.4264], ["O", 0.3491, 0.1813, 0.6327], ["O", 0.4512, 0.5911, 0.9059], ["Al", 0.6104, 0.604, 0.899], ["O", 0.8911, 0.2624, 0.8283], ["Al", 0.8183, 0.1827, 0.9339], ["O", 0.1077, 0.5555, 0.5574], ["O", 0.5549, 0.8257, 0.5347], ["Al", 0.8584, 0.6889, 0.3262], ["O", 0.2976, 0.9789, 0.4627], ["O", 0.3461, 0.9639, 0.199], ["O", 0.5325, 0.5809, 0.4832], ["Ta", 0.5785, 0.4224, 0.4683], ["O", 0.1661, 0.0494, 0.0233], ["O", 0.0463, 0.7954, 0.0289], ["O", 0.0473, 0.9345, 0.844], ["O", 0.5011, 0.3351, 0.5761], ["Al", 0.7506, 0.4387, 0.0102], ["Al", 0.7956, 0.2739, 0.2831], ["O", 0.1418, 0.1459, 0.4568], ["O", 0.9292, 0.2592, 0.5896], ["O", 0.7715, 0.5644, 0.2788], ["O", 0.2444, 0.507, 0.0406], ["O", 0.2809, 0.3172, 0.8619], ["Al", 0.4056, 0.522, 0.0398], ["Al", 0.3697, 0.6833, 0.8092], ["O", 0.8719, 0.564, 0.0426], ["Al", 0.1961, 0.239, 0.3233], ["Al", 0.1708, 0.4415, 0.1707], ["O", 0.6238, 0.6413, 0.7326], ["Al", 0.1571, 0.0088, 0.7633], ["O", 0.7173, 0.4893, 0.8614], ["Al", 0.8487, 0.9203, 0.4763], ["Al", 0.6405, 0.6238, 0.1873], ["O", 0.6925, 0.8812, 0.7654], ["O", 0.9436, 0.115, 0.0108], ["Al", 0.7423, 0.5342, 0.7116], ["O", 0.1425, 0.8782, 0.3407], ["Al", 0.0917, 0.5174, 0.3956], ["O", 0.7288, 0.0646, 0.8809], ["O", 0.6259, 0.7528, 0.9459], ["O", 0.5035, 0.9788, 0.944], ["Al", 0.5906, 0.7871, 0.689], ["O", 0.4461, 0.8119, 0.7587], ["Al", 0.1939, 0.7493, 0.002], ["O", 0.6049, 0.9694, 0.3309], ["Al", 0.6357, 0.0761, 0.2181], ["O", 0.4653, 0.3784, 0.039], ["Al", 0.4454, 0.9658, 0.7977], ["Al", 0.2992, 0.8944, 0.3324], ["O", 0.1231, 0.3594, 0.4155], ["O", 0.5438, 0.0299, 0.6981], ["O", 0.3657, 0.7548, 0.3619], ["O", 0.2189, 0.5476, 0.3009], ["Al", 0.1238, 0.9864, 0.4663], ["Al", 0.3571, 0.1215, 0.4888], ["O", 0.9278, 0.2317, 0.3504], ["O", 0.3036, 0.0385, 0.8126], ["O", 0.6984, 0.2783, 0.9861], ["O", 0.5445, 0.1938, 0.1768], ["O", 0.5057, 0.2325, 0.8156], ["Al", 0.5243, 0.189, 0.6514], ["Ta", 0.5236, 0.2414, 0.9768], ["O", 0.8761, 0.5877, 0.6751], ["O", 0.1197, 0.1614, 0.7466], ["O", 0.0923, 0.1602, 0.2247], ["Al", 0.3141, 0.6559, 0.2481], ["O", 0.5886, 0.7289, 0.295], ["O", 0.2141, 0.7454, 0.1617], ["Al", 0.072, 0.8236, 0.2058], ["Al", 0.4254, 0.2811, 0.2471], ["Al", 0.2762, 0.2039, 0.7653], ["O", 0.744, 0.743, 0.1466], ["O", 0.7844, 0.123, 0.2352], ["O", 0.964, 0.0055, 0.4154], ["O", 0.2222, 0.6783, 0.8678], ["O", 0.513, 0.1128, 0.4967], ["O", 0.8941, 0.0325, 0.7033], ["O", 0.2738, 0.3292, 0.2107], ["Al", 0.8839, 0.7268, 0.0658], ["Al", 0.6799, 0.8501, 0.248], ["O", 0.0289, 0.4711, 0.2415], ["Al", 0.7733, 0.2899, 0.5707], ["Al", 0.962, 0.1779, 0.7248], ["O", 0.0574, 0.733, 0.7008], ["O", 0.9602, 0.7114, 0.2105], ["O", 0.846, 0.8653, 0.9783], ["Ta", 0.6776, 0.9071, 0.9488], ["O", 0.1031, 0.4758, 0.8152], ["O", 0.7143, 0.4333, 0.5954], ["O", 0.7967, 0.8284, 0.3598], ["O", 0.9056, 0.8182, 0.5768], ["O", 0.9836, 0.9551, 0.1707], ["O", 0.9597, 0.6248, 0.4252], ["O", 0.658, 0.9548, 0.119], ["O", 0.633, 0.5377, 0.057], ["Al", 0.9875, 0.9518, 0.9994], ["Al", 0.9509, 0.0818, 0.2721], ["Al", 0.8902, 0.5009, 0.1858], ["Al", 0.9835, 0.8866, 0.6989], ["O", 0.7173, 0.3097, 0.4165], ["O", 0.0998, 0.3318, 0.0459], ["O", 0.8103, 0.3693, 0.1572], ["O", 0.3085, 0.851, 0.9696], ["O", 0.7311, 0.9907, 0.5455], ["O", 0.4361, 0.605, 0.1665], ["O", 0.508, 0.3902, 0.3207], ["Al", 0.5881, 0.9796, 0.489], ["Al", 0.0802, 0.1785, 0.0691], ["O", 0.3843, 0.1575, 0.0252], ["O", 0.6919, 0.1909, 0.6563], ["Al", 0.7244, 0.0362, 0.7073], ["Al", 0.9616, 0.6651, 0.5795], ["Al", 0.0244, 0.2513, 0.4681], ["Al", 0.1777, 0.4035, 0.9299], ["Ta", 0.1557, 0.5949, 0.715], ["Ta", 0.3279, 0.0006, 0.0398], ["O", 0.3181, 0.6068, 0.6831], ["O", 0.3451, 0.1937, 0.3531]]}, "structure_after_r2scan": {"lattice_angstrom": [[11.316, 0.347, 0.109], [0.347, 11.497, -0.048], [0.109, -0.048, 11.069]], "sites_fractional": [["O", 0.1156, 0.9466, 0.6226], ["Al", 0.514, 0.7212, 0.4211], ["O", 0.3439, 0.1854, 0.6274], ["O", 0.4575, 0.5966, 0.9093], ["Al", 0.6152, 0.6072, 0.9061], ["O", 0.8726, 0.2543, 0.8272], ["Al", 0.8093, 0.1712, 0.9333], ["O", 0.1153, 0.5613, 0.5626], ["O", 0.5623, 0.8219, 0.5317], ["Al", 0.8724, 0.6873, 0.3251], ["O", 0.3004, 0.9816, 0.4659], ["O", 0.3487, 0.962, 0.2], ["O", 0.5375, 0.5823, 0.4763], ["Ta", 0.5668, 0.4205, 0.4735], ["O", 0.1695, 0.0525, 0.0189], ["O", 0.0543, 0.8049, 0.0306], ["O", 0.0509, 0.9367, 0.8452], ["O", 0.495, 0.3401, 0.589], ["Al", 0.7246, 0.4131, 0.0094], ["Al", 0.7899, 0.2791, 0.2774], ["O", 0.1295, 0.1465, 0.4537], ["O", 0.9177, 0.2542, 0.5904], ["O", 0.794, 0.5674, 0.2696], ["O", 0.2401, 0.4965, 0.0372], ["O", 0.2781, 0.305, 0.861], ["Al", 0.3979, 0.521, 0.0342], ["Al", 0.3783, 0.6882, 0.8076], ["O", 0.903, 0.5826, 0.0377], ["Al", 0.185, 0.2381, 0.3178], ["Al", 0.181, 0.4571, 0.1813], ["O", 0.6285, 0.6414, 0.7378], ["Al", 0.1574, 0.0065, 0.7633], ["O", 0.7155, 0.4806, 0.865], ["Al", 0.8523, 0.9166, 0.4742], ["Al", 0.6749, 0.633, 0.1828], ["O", 0.692, 0.8785, 0.7648], ["O", 0.9394, 0.1123, 0.0081], ["Al", 0.7438, 0.5274, 0.7129], ["O", 0.1479, 0.8869, 0.3441], ["Al", 0.089, 0.5169, 0.4031], ["O", 0.7231, 0.0589, 0.8788], ["O", 0.6315, 0.7536, 0.9517], ["O", 0.5019, 0.9813, 0.9403], ["Al", 0.597, 0.7837, 0.6879], ["O", 0.4514, 0.8128, 0.7574], ["Al", 0.2036, 0.7605, 0.0048], ["O", 0.6083, 0.9705, 0.3357], ["Al", 0.6358, 0.0788, 0.2249], ["O", 0.4688, 0.381, 0.0214], ["Al", 0.4473, 0.965, 0.7916], ["Al", 0.3036, 0.8956, 0.3352], ["O", 0.1121, 0.3596, 0.42], ["O", 0.5395, 0.0229, 0.6815], ["O", 0.3692, 0.7553, 0.3648], ["O", 0.2144, 0.5549, 0.3099], ["Al", 0.121, 0.9919, 0.4679], ["Al", 0.3562, 0.1193, 0.4854], ["O", 0.9207, 0.2381, 0.348], ["O", 0.3028, 0.0377, 0.8036], ["O", 0.6861, 0.2638, 0.9925], ["O", 0.5383, 0.1937, 0.1809], ["O", 0.5029, 0.2167, 0.813], ["Al", 0.5173, 0.189, 0.6459], ["Ta", 0.5114, 0.2324, 0.9755], ["O", 0.8698, 0.5871, 0.6725], ["O", 0.1115, 0.1566, 0.7448], ["O", 0.0869, 0.1622, 0.2194], ["Al", 0.3099, 0.6577, 0.2574], ["O", 0.5941, 0.731, 0.2838], ["O", 0.2191, 0.7525, 0.1658], ["Al", 0.0773, 0.8347, 0.2108], ["Al", 0.4154, 0.2763, 0.2553], ["Al", 0.2645, 0.1977, 0.7607], ["O", 0.7616, 0.7524, 0.1451], ["O", 0.7808, 0.1297, 0.235], ["O", 0.959, 0.0078, 0.4162], ["O", 0.2325, 0.6814, 0.8731], ["O", 0.5119, 0.1186, 0.4881], ["O", 0.8929, 0.0297, 0.7034], ["O", 0.2667, 0.3304, 0.2129], ["Al", 0.9066, 0.733, 0.0677], ["Al", 0.6845, 0.8526, 0.2503], ["O", 0.0341, 0.4724, 0.2385], ["Al", 0.7624, 0.2845, 0.5726], ["Al", 0.9537, 0.1717, 0.7238], ["O", 0.0518, 0.7306, 0.716], ["O", 0.9763, 0.7262, 0.2189], ["O", 0.8522, 0.8683, 0.9753], ["Ta", 0.6831, 0.9022, 0.95], ["O", 0.1171, 0.4823, 0.813], ["O", 0.7073, 0.4275, 0.6017], ["O", 0.7983, 0.8229, 0.3639], ["O", 0.9165, 0.819, 0.5767], ["O", 0.9853, 0.963, 0.1721], ["O", 0.9601, 0.6195, 0.433], ["O", 0.6606, 0.9595, 0.1201], ["O", 0.6414, 0.5413, 0.0644], ["Al", 0.9864, 0.9539, 0.0003], ["Al", 0.9493, 0.0876, 0.2733], ["Al", 0.9034, 0.4941, 0.1632], ["Al", 0.9886, 0.886, 0.7012], ["O", 0.7073, 0.3135, 0.4139], ["O", 0.084, 0.3239, 0.029], ["O", 0.8121, 0.3715, 0.1452], ["O", 0.3135, 0.8559, 0.9673], ["O", 0.731, 0.9846, 0.5465], ["O", 0.4172, 0.5924, 0.1667], ["O", 0.4871, 0.3823, 0.3342], ["Al", 0.5854, 0.9797, 0.5001], ["Al", 0.0738, 0.1785, 0.061], ["O", 0.3764, 0.1593, 0.0344], ["O", 0.6842, 0.1839, 0.6522], ["Al", 0.7246, 0.0323, 0.7059], ["Al", 0.9631, 0.6643, 0.5892], ["Al", 0.0143, 0.2566, 0.4679], ["Al", 0.1735, 0.3967, 0.9304], ["Ta", 0.167, 0.6012, 0.7196], ["Ta", 0.3311, 0.0018, 0.04], ["O", 0.3279, 0.6148, 0.6805], ["O", 0.3326, 0.1866, 0.3491]]}, "run_times": ["r²SCAN and HSE06 on the channel in our DFT code, 2 runs (3 to 12 atoms): 8 to 30 s each on 16 vCPUs (AMD EPYC, Intel Xeon).", "melt and quench of the film with PET-MAD, 16 runs (142 atoms): 1,902 to 4,614 s each on 4 vCPUs (AMD EPYC).", "relaxation of the sheet on the film with PET-MAD and D3, 16 runs (178 atoms): 431 to 839 s each on 4 vCPUs (AMD EPYC).", "r²SCAN+rVV10 relaxation of the stack in our DFT code, 16 runs (178 atoms): 46 to 203 s each on 16 vCPUs (AMD EPYC, Intel Xeon).", "melt, quench and vibrations of the glass with PET-MAD, on its energy's gradient, 6 runs (120 atoms): 2,343 to 4,882 s each on 4 vCPUs (AMD EPYC, Intel Xeon).", "r²SCAN relaxation of the glass in our DFT code, 6 runs (120 atoms): 90 to 386 s each on 16 vCPUs (AMD EPYC, Intel Xeon).", "levels of the glass in our DFT code, once with HSE06 and twice with dielectric-dependent PBE0, 6 runs (120 atoms): 142 to 368 s each on 16 vCPUs (AMD EPYC)."]}